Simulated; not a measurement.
{"formula": "Tl2YP2S7", "space_group": "C2/c", "property": "Bader charges", "method": {"name": "r²SCAN+rVV10, with Bader's analysis of the density", "program": "our DFT code", "known_error": "In our tests on over 100 crystals, our DFT code's and VASP's mean charges of an element differed by 0.01 e in the median, and by about 0.3 e at most, in perchlorates, where our DFT code's match a calculation with all the electrons."}, "notes": ["Sites are numbered by element in the order of the structure's list, and are given only where an element's atoms differ by 0.05 e or more.", "A Bader charge is not an oxidation state: in a salt it's usually smaller, and in an alloy it also counts how the atoms share the space.", "Our own script averages the atoms' charges, and gives any maximum of the density on a bond between two like atoms of a non-metal or metalloid to those atoms.", "The values leave out spin–orbit coupling.", "The remaining notes are on the crystal's structure and ground state.", "The gap in r²SCAN+rVV10 is typically 20 to 30% too narrow, by our tests."], "caution": "The crystal's structure or ground state is in some doubt; see the notes after the results.", "values": {"mean_charges_e": {"Tl": 0.69, "Y": 2.04, "P": 1.51, "S": -0.92}, "charges_of_unlike_sites_e": {"P1": 1.42, "P2": 1.61, "S1": -0.93, "S2": -0.92, "S3": -0.9, "S4": -0.92, "S5": -0.9, "S6": -0.96, "S7": -0.92}, "mean_basin_volumes_Å3": {"Tl": 31.8, "Y": 14.7, "P": 10.0, "S": 28.4}}, "structure": {"cell": {"a": 22.767, "b": 6.635, "c": 18.427, "beta": 121.26}, "sites": [["Tl", "8f", 0.0112, 0.0338, 0.3797], ["Tl", "8f", 0.1825, 0.4867, 0.5251], ["Y", "8f", 0.1589, 0.4503, 0.7389], ["P", "8f", 0.0502, 0.468, 0.8104], ["P", "8f", 0.1653, 0.0113, 0.1378], ["S", "8f", 0.026, 0.4716, 0.9002], ["S", "8f", 0.0994, 0.2153, 0.8077], ["S", "8f", 0.0997, 0.2273, 0.5868], ["S", "8f", 0.1023, 0.2879, 0.3067], ["S", "8f", 0.1066, 0.265, 0.1063], ["S", "8f", 0.2221, 0.042, 0.7667], ["S", "8f", 0.231, 0.0234, 0.0941]], "relaxed_in": "r²SCAN+rVV10", "starting_structure": "a calculated one from the Materials Project"}, "ground_state": {"method": "r²SCAN+rVV10", "program": "our DFT code", "energy_above_hull_meV_per_atom": 0, "magnetic_order": "none"}, "notes_on_the_results": {"notes": ["The remaining notes are on the crystal's structure and ground state.", "Learned potentials relaxed some other structures of this formula and put them higher, and DFT didn't calculate them, so one may still be lower."]}, "run_times": {"this_property": ["Our DFT code, r²SCAN+rVV10 single point with Bader charges (48 atoms, 36 k-points): 51 s on 16 vCPUs (AMD EPYC)."]}}